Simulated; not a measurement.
{"material": "A free film of polar orthorhombic (Pca2₁) Hf0.5Zr0.5O2 with (110) faces, 8 layers of cations thick, at +1.5% biaxial strain, bare", "series": ["A free film of polar orthorhombic (Pca2₁) Hf0.5Zr0.5O2 with (110) faces, 8 layers of cations thick, bare. What changes is the strain.", "A free film of a compound in the phase polar orthorhombic (Pca2₁) with (110) faces, 8 layers of cations thick, at +1.5% biaxial strain, bare. What changes is the compound.", "A free film of Hf0.5Zr0.5O2 with faces that come from the fluorite cube's {110}, 8 layers of cations thick, at +1.5% biaxial strain, bare. What changes is the phase and its face."], "method": "Plane-wave PAW DFT in VASP 6.6.1, with static nuclei and a 600 eV cutoff, on a neutral periodic film of Zr8Hf8O32 with 14 Å of vacuum and a dipole correction. It was cut from the crystal's r²SCAN+rVV10 structure (indexed on a cell of 5.249, 5.038 and 5.061 Å at 90.0°, 90.0° and 90.0°), with a face of 5.137 × 7.384 Å at 90.0°. Hf and Zr fill alternate planes, which cross the film. Energies are on a 2×1 k-mesh that is shifted off Γ. Levels are on a 2×2 one with Γ, which can miss a band's edge, and so are HSE06's energies, as differences from r²SCAN+rVV10's. One-shot HSE06 is HSE06's energy and levels on r²SCAN+rVV10's orbitals, without self-consistency. There is no vibrational energy, substrate or electrode. The learned potential PET-MAD, with an electrostatic term of ours, relaxed 237 arrangements of a face on 1 cut between the layers of cations, with the inside held, and then 18 whole films. It also relaxed 7 starts made from the forms that like films take at another thickness or strain, in a smaller cell or in a like compound, or from its own with Hf and Zr exchanged. With steps from PET-MAD, r²SCAN+rVV10 relaxed 1 structure. No larger cell was searched, and no other phase unless this film or a like one fell into it. Every atom was free, with no symmetry. The other functionals' values are single points on that structure and on its crystal's. By our own marks, a film keeps its phase if at most a twentieth of its middle layers' bonds break, as few are new, and as vectors they lie within 0.35 Å of the crystal's on average. A bond that moves by over 1.2 Å counts as broken.", "known_errors": ["r²SCAN+rVV10's bare surface energies, as means over Wulff shapes, against 17 measured on oxides, nearly all by calorimetry on powders: 28% off on average (our mark is 25%), and 7 are too large in size; the changes between them are 79% off (mark 50%), and 37 of 49 go the right way. This missed our marks. The measurements disagree too: monoclinic ZrO2 has 3.45 J/m² by its heat of solution (Radha et al., 2009), and 1.93 by that of adsorbing water (Drazin and Castro, 2015).", "r²SCAN+rVV10's shifts of the outer atoms, against 18 from diffraction on TiO2, Al2O3, MgO and ZnO: 64% off on average (our mark is 40%), and 12 are too large in size; 16 of 18 have the right sign. This missed our marks.", "The crystals' ionisation energies in HSE06, one-shot or self-consistent, against 9 from photoemission on oxides and GaN: 7% off on average (our mark is 10%), and 3 are too large in size; the changes between them are 71% off (mark 50%), and 24 of 27 go the right way. This missed our marks.", "A search with twice the effort, from another seed, found a lower form, by over 0.02 J/m², in 0 of 40 bare films that keep their phase. The largest gain was 0.00 J/m², or 0% of their mean surface energy.", "The records give the forms so found, but a film with no such start may have missed as much.", "In PBEsol, Quantum ESPRESSO's energies for each area differ from VASP's by 1.1% on average, in 82 of our bare films.", "On average over the 306 of our bare Hf0.5Zr0.5O2 films that had both, one-shot HSE06 differs from self-consistent HSE06 by 0.2% in the energy for each area, +0.05 eV (+0.6%) in the ionisation energy and +0.13 eV (+2.4%) in the gap."], "thickness_at_the_crystal's_density_nm": 1.44, "r²SCAN+rVV10_phase": "Of the 78 bonds that its middle has as cut, it has broken 0, and it has made 0 new. As vectors they lie 0.09 Å from the crystal's. The coordination there is 6.8. So it keeps its phase.", "energies": {"about": "The film's energy over that of its crystal under the same strain, for the area of its two faces, so it's their mean.", "surface_energy_J_per_m2": {"r²SCAN+rVV10": 1.878, "r²SCAN": 1.645, "PBEsol": 1.519, "LDA": 1.707, "one-shot HSE06": 1.519, "HSE06": 1.516, "spread_as_percent_of_the_main_value": 19}, "the_compound's_usual_phase": "monoclinic (P2₁/c)", "the_film's_energy_over_that_phase's_crystal_meV_per_cation": {"r²SCAN+rVV10": 615.3, "r²SCAN": 555.4, "PBEsol": 527.6, "LDA": 592.2, "one-shot HSE06": 535.8, "HSE06": 535.3}, "its_own_crystal's_part_of_that_meV_per_cation": {"r²SCAN+rVV10": 59.5, "r²SCAN": 68.7, "PBEsol": 78.2, "LDA": 87.0, "one-shot HSE06": 86.3, "HSE06": 86.7}}, "r²SCAN+rVV10_stress": {"about": "The film's stress beyond its crystal's, as the mean of its two faces. It's positive where a face would shrink, and x is along the cell's first axis.", "surface_stress_N_per_m": {"xx": -2.52, "yy": 0.73, "xy": -0.01}, "the_crystal's_own_GPa": {"xx": 6.43, "yy": 6.24, "xy": 0.02}}, "r²SCAN+rVV10_polarisation": {"cations'_mean_shift_against_the_anions_along_x_y_and_the_normal_A": {"in_the_crystal": [-0.274, 0.0, 0.0], "in_the_film's_middle": [-0.275, 0.0, 0.0]}, "about_that_shift": "The film's is the crystal's, plus the mean change in each middle cation's offset from the centre of the 8 anions that are its nearest in the unstrained crystal.", "that_shift_in_the_middle_along_the_crystal's_as_percent_of_it": 101}, "levels_eV": {"the_top's_vacuum_over_the_bottom's": {"r²SCAN+rVV10": 0.0, "r²SCAN": 0.0, "PBEsol": 0.0, "LDA": 0.0, "HSE06": 0.0}, "about_the_edges": "Against the vacuum beside each face. The film's own edges are its last filled and first empty levels, wherever in the film they lie. The crystal's edges are those of the bulk, placed by the mean potential at the middle layers' cations, so they leave out surface states and confinement.", "the_film's_own_edges": {"r²SCAN+rVV10": {"top": {"ionisation_energy": 5.99, "electron_affinity": 1.88}, "bottom": {"ionisation_energy": 5.99, "electron_affinity": 1.88}, "gap": 4.11}, "one-shot HSE06": {"top": {"ionisation_energy": 6.73, "electron_affinity": 1.43}, "bottom": {"ionisation_energy": 6.74, "electron_affinity": 1.43}, "gap": 5.3}, "HSE06": {"top": {"ionisation_energy": 6.66, "electron_affinity": 1.48}, "bottom": {"ionisation_energy": 6.66, "electron_affinity": 1.48}, "gap": 5.18}}, "the_crystal's_edges": {"r²SCAN+rVV10": {"top": {"ionisation_energy": 6.16, "electron_affinity": 1.63}, "bottom": {"ionisation_energy": 6.16, "electron_affinity": 1.63}, "gap": 4.53}, "one-shot HSE06": {"top": {"ionisation_energy": 6.91, "electron_affinity": 1.13}, "bottom": {"ionisation_energy": 6.91, "electron_affinity": 1.13}, "gap": 5.78}, "HSE06": {"top": {"ionisation_energy": 6.83, "electron_affinity": 1.16}, "bottom": {"ionisation_energy": 6.83, "electron_affinity": 1.16}, "gap": 5.67}}, "a_triplet's_energy_over_this_state_in_r²SCAN+rVV10": "about 4.6. "}, "r²SCAN+rVV10_structure": {"about": "Coordinations are Hoppe's effective ones, with their weighted bond lengths. An anion's charge is Bader's, with its hydrogens'. A face's anions are those down to 1.2 Å under its outer layer of cations.", "space_group_within_0.05_A": "P2_1", "its_cut_leaves_two_like_faces": true, "the_crystal": {"coordination": 6.7, "bond_A": 2.149, "bader_charge_e": 2.68, "anions": ["4 O on 3 cations at 2.12 Å, -1.33 e", "4 O on 4 cations at 2.20 Å, -1.35 e"]}, "layers_of_cations_from_the_top": {"coordination": [5.2, 6.5, 6.8, 6.7, 6.7, 6.8, 6.5, 5.2], "bond_A": [2.074, 2.142, 2.145, 2.151, 2.151, 2.145, 2.142, 2.074], "bader_charge_e": [2.59, 2.66, 2.67, 2.67, 2.67, 2.67, 2.66, 2.59]}, "spacings_between_them_A": [1.25, 2.236, 1.445, 2.137, 1.444, 2.236, 1.249], "their_changes_from_the_crystal's_percent": [-19.2, 8.8, -6.6, 4.0, -6.6, 8.8, -19.2], "each_face's_anions_and_any_foreign_ones_inside": {"top": ["1 O on 2 cations at 2.00 Å, -1.25 e", "4 O on 3 cations at 2.12 Å, -1.32 e"], "bottom": ["1 O on 2 cations at 2.00 Å, -1.25 e", "4 O on 3 cations at 2.12 Å, -1.32 e"]}, "cell_A": [[5.137, 0.0, 0.0], [0.0, 7.384, 0.0], [0.0, 0.0, 26.9]], "fractional_positions": {"O": "0.5128 0.5315 0.7400; 0.0677 0.1366 0.7398; 0.9888 0.5172 0.7330; 0.5839 0.0157 0.7205; 0.1026 0.8044 0.6927; 0.4930 0.3051 0.6634; 0.9918 0.2962 0.6588; 0.5947 0.6990 0.6587; 0.4994 0.0103 0.6081; 0.1033 0.6150 0.6080; 0.9952 0.9938 0.6033; 0.6103 0.4979 0.5756; 0.1100 0.2861 0.5587; 0.4971 0.7911 0.5299; 0.9993 0.7712 0.5261; 0.5999 0.1697 0.5258; 0.0999 0.0917 0.4741; 0.4993 0.4903 0.4739; 0.9971 0.4703 0.4700; 0.6103 0.9753 0.4412; 0.1101 0.7636 0.4243; 0.4951 0.2676 0.3966; 0.6033 0.6464 0.3920; 0.9993 0.2513 0.3918; 0.0947 0.5624 0.3412; 0.4919 0.9653 0.3412; 0.9931 0.9563 0.3365; 0.6028 0.4569 0.3072; 0.0836 0.2456 0.2793; 0.4888 0.7442 0.2669; 0.5676 0.1248 0.2601; 0.0127 0.7300 0.2600", "Zr": "0.7444 0.7504 0.7241; 0.2428 0.0587 0.6766; 0.7412 0.2444 0.5961; 0.2463 0.5345 0.5373; 0.7464 0.7269 0.4626; 0.2412 0.0171 0.4039; 0.7429 0.2024 0.3234; 0.2444 0.5110 0.2758", "Hf": "0.7633 0.2919 0.7218; 0.2500 0.5355 0.6764; 0.7524 0.7689 0.5907; 0.2496 0.0184 0.5420; 0.7494 0.2430 0.4579; 0.2526 0.4926 0.4092; 0.7500 0.7259 0.3235; 0.2634 0.9697 0.2781"}}, "run_times": ["a crystal's r²SCAN+rVV10 relaxation in VASP, with steps from PET-MAD, 3 runs (12 atoms): 219 to 382 s each on 16 vCPUs (AMD EPYC).", "a search of the faces with the learned potential PET-MAD, 2 runs (48 atoms): 126 to 175 s each on 16 vCPUs (AMD EPYC, Intel Xeon).", "a film's r²SCAN+rVV10 relaxation in VASP, with steps from PET-MAD (48 atoms): 607 s on 16 vCPUs (AMD EPYC).", "relaxations with the learned potential PET-MAD, 3 runs (48 atoms): 31 to 80 s each on 8 vCPUs (AMD EPYC, Intel Xeon).", "a film's single points in VASP, in r²SCAN+rVV10, r²SCAN, PBEsol and the LDA, with Bader's charges by critic2 (48 atoms): 744 s on 16 vCPUs (AMD EPYC).", "a film's r²SCAN+rVV10 single point in VASP, as a triplet (48 atoms): 1,812 s on 16 vCPUs (AMD EPYC).", "a film's one-shot HSE06 single point in VASP, after one in r²SCAN+rVV10 (48 atoms): 900 s on 16 vCPUs (AMD EPYC).", "a film's HSE06 single point in VASP, after one in r²SCAN+rVV10 (48 atoms): 3,573 s on 32 vCPUs (AMD EPYC).", "a crystal's single points in VASP, in r²SCAN+rVV10, r²SCAN, PBEsol and the LDA, with Bader's charges by critic2, 2 runs (12 atoms): 133 to 186 s each on 8 vCPUs (AMD EPYC).", "a crystal's one-shot HSE06 single point in VASP, after one in r²SCAN+rVV10, 4 runs (12 atoms): 177 to 210 s each on 8 vCPUs (AMD EPYC).", "a crystal's HSE06 single point in VASP, after one in r²SCAN+rVV10, 4 runs (12 atoms): 836 to 1,308 s each on 32 vCPUs (AMD EPYC, Intel Xeon).", "a crystal's single points in VASP, in r²SCAN+rVV10, r²SCAN, PBEsol and the LDA, with Bader's charges by critic2, 2 runs (12 atoms): 215 to 322 s each on 16 vCPUs (AMD EPYC)."]}